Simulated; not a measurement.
{"formula": "Au2SbTe", "space_group": "R3m", "property": "Bader charges", "method": {"name": "r²SCAN, with Bader's analysis of the density", "program": "our DFT code", "known_error": "In our tests on over 100 crystals, our DFT code's and VASP's mean charges of an element differed by 0.01 e in the median, and by about 0.3 e at most, in perchlorates, where our DFT code's match a calculation with all the electrons."}, "notes": ["Sites are numbered by element in the order of the structure's list, and are given only where an element's atoms differ by 0.05 e or more.", "A Bader charge is not an oxidation state: in a salt it's usually smaller, and in an alloy it also counts how the atoms share the space.", "Our own script averages the atoms' charges, and gives any maximum of the density on a bond between two like atoms of a non-metal or metalloid to those atoms.", "Electrons between the atoms, as in an electride, count as an atom's unless the density has a maximum there.", "The values leave out spin–orbit coupling."], "structure": {"cell": {"a": 4.165, "c": 19.111}, "sites": [["Au", "3a", 0, 0, 0], ["Au", "3a", 0, 0, 0.2583], ["Sb", "3a", 0, 0, 0.5224], ["Te", "3a", 0, 0, 0.7426]], "relaxed_in": "r²SCAN", "starting_structure": "a calculated one from the Alexandria database"}, "values": {"mean_charges_e": {"Au": -0.3, "Sb": 0.58, "Te": 0.01}, "charges_of_unlike_sites_e": {"Au1": -0.2, "Au2": -0.4}, "mean_basin_volumes_Å3": {"Au": 21.9, "Sb": 23.9, "Te": 27.9}}, "ground_state": {"method": "r²SCAN", "program": "our DFT code", "energy_above_hull_meV_per_atom": 76, "magnetic_order": "none"}, "run_times": {"this_property": ["Our DFT code, r²SCAN single point with Bader charges (4 atoms, 2,560 k-points): 46 s on 4 vCPUs (Intel Xeon)."]}}